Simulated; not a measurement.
{"formula": "Ca2Bi4Sb", "space_group": "I4/mmm", "property": "optical response and colour of a metal", "method": {"name": "r²SCAN+rVV10", "program": "dft", "known_error": "In our tests on 21 metals, its reflectance near 633 nm missed the measured one by 4 percentage points in the median, but by 19 to 28 in copper, TiN and AuAl₂, and in an earlier test by 38 in VN."}, "notes": ["The spectrum is that of independent particles, without local fields or spin–orbit coupling. The free electrons' damping isn't calculated, but taken as 0.1 eV. The transitions between bands are smeared by 0.1 eV, and their lifetimes, which would smooth peaks and dips, are left out.", "A reflectance is a flat surface's at normal incidence, and the colour is that of its mirror reflection in daylight. They and ε are means over polarisations. The film is free-standing and has that mean ε, and the sunlight is AM1.5G. The sphere is far smaller than the wavelength, and a value for a range is a mean over photon energy.", "The lowest plasmon is taken as the first energy at which ε₁ rises through zero with an ε₂ under 2, or under 5 if that zero is sharp. The strongest peak of energy loss can lie far higher. Over 8 eV ε₁ often grazes zero, so the plasmon can be many eV wide, and another zero could have counted. Its energy hasn't been tested against measurement."], "structure": {"cell": {"a": 6.769, "c": 9.701}, "sites": [["Ca", "4c", 0, 0.5, 0], ["Bi", "8f", 0.25, 0.25, 0.25], ["Sb", "2a", 0, 0, 0]], "relaxed_in": "r²SCAN+rVV10", "starting_structure": "a calculated one from the Alexandria database"}, "values": {"unscreened_plasma_energy_of_free_electrons_eV": 6.42, "least_unscreened_plasma_energy_over_polarisations_eV": 5.28, "polarisation_of_plasmon_and_onset": "across c", "lowest_plasmon_eV": 12.97, "interband_onset_eV": null, "reflectance_percent": {"450 nm": 58, "550 nm": 76, "633 nm": 81, "650 nm": 81}, "permittivity_at_633_nm": {"ε1": -17, "ε2": 8.7}, "interband_ε2": {"0.5 eV": 106, "0.75 eV": 58, "1 eV": 36, "1.25 eV": 28, "1.5 eV": 17, "2 eV": 7.9, "3 eV": 5.3, "5 eV": 6.2}, "plasmonic_quality_−ε1/ε2_at_633_nm": 2.0, "colour_CIELAB": {"L*": 89, "a*": -1, "b*": 14, "C*": 14}, "sunlight_absorbed_by_an_opaque_piece_percent": 23, "daylight_through_a_10_nm_film_percent": 39, "width_of_hyperbolic_range_eV": 0.0, "absorption_of_a_small_sphere_in_water_um2_per_um3": {"400 to 700 nm": 24, "700 to 1350 nm": 2.6}, "mean_interband_ε2_from_800_to_2500_nm": 45}, "ground_state": {"method": "r²SCAN+rVV10", "program": "dft", "energy_above_hull_meV_per_atom": 129, "magnetic_order": "none"}, "notes_on_the_results": {"notes": ["The free electrons' plasma energy is 6.42 eV (6.9 across c and 5.3 along c). The plasmon is given for light polarised across c, where the crystal conducts best. With the transitions between bands, the lowest plasmon lies at 12.97 eV, where that polarisation's ε₁ rises through zero and ε₂, with the free electrons' part, is 0.53.", "Up to 8 eV, the mean ε₂ of the transitions between bands has a local peak of 8.5 at 3.8 eV. For light polarised across c, the ε₂ of the transitions between bands is already over 1 at 0.3 eV, the lowest energy that is looked at, so no onset is given. A clear window, in which it stays under 1 just above the plasmon, is looked for only where the plasmon lies under 5 eV.", "At 633 nm, by axis, ε is −21 + 8.9i across c and −11 + 8.5i along c. Depending on the polarisation, it reflects 85% across c and 72% along c, a contrast of 13 points.", "The absorption of a small sphere of it in water has no strong, clear peak between 0.5 and 5 eV, but rises to 86 μm² per μm³ by 5 eV. The sphere's plasmon needs ε₁ near −3.5 and a small ε₂.", "From 2.70 eV to 3.76 eV, ε₁ is negative for one polarisation and positive for another. But to count as hyperbolic it has to be larger in size than ε₂ in both, and no such range is 0.05 eV wide. Within that stretch it comes nearest at 3.52 eV, where ε is −3.7 + 5.5i across c and 4.8 + 9.2i along c.", "The remaining notes are on the crystal's structure and ground state.", "The crystal's relaxation began in space group Fmmm with 7 atoms in the primitive cell, and ended within 0.03 Å of the higher symmetry of space group I4/mmm."]}, "run_times": {"this_property": ["r²SCAN+rVV10 single point with independent-particle optics (7 atoms, 7×7×7 k-mesh, 120 bands, k·p interpolation between the k-points): 3.0 min on 4 vCPUs (Intel Xeon)."]}}